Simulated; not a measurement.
{"formula": "AgTiWO6", "space_group": "C2/c", "property": "relaxed structure and formation energy", "method": {"name": "r²SCAN", "program": "dft", "known_error": "On oxides and halides in our tests, it missed measured formation enthalpies by 0.07 eV per atom and volumes by 1% on average. Its competing phases and elements may have used any of our builds. Put on one zero, their energies agreed within 0.13 meV per atom in nine of ten, but about one magnetic run in fifty ended in another state."}, "notes": ["A learned potential took the relaxation's first steps, and DFT finished it. No distortion of lower symmetry was looked for, except any that an order of spins or orbitals brings, so the crystal may be unstable against one.", "The values with spin–orbit coupling rest on a further run, with no atom moved and the spins started along c. All the others leave it out.", "The hull is built from a list of measured and predicted phases of these elements, in the same method. Most of those were relaxed by a learned potential and then loosely by DFT, which in a few left the potential's cell as it was.", "In our tests the cohesive energies of 22 transition metals missed by 0.4 eV per atom on average, and a compound carries its elements' errors in proportion.", "A label such as O1 counts that element's sites, in the structure's order.", "The formation energy is relative to fcc Ag, ω-Ti (lower in r²SCAN than its usual form), bcc W and O₂ molecules.", "Our list of phases has no other structure of this formula, so none was compared.", "Its gap is called direct or indirect in the zone of the magnetic cell, which is twice as large as the crystal's primitive cell and folds its bands.", "r²SCAN can choose the wrong magnetic order, or give one to a crystal that really has none."], "caution": "Some of these results are doubtful; see the notes after them.", "structure": {"cell": {"a": 5.068, "b": 9.026, "c": 9.503, "beta": 92.33}, "sites": [["Ag", "4a", 0, 0, 0], ["Ti", "4e", 0, 0.3596, 0.25], ["W", "4e", 0, 0.692, 0.25], ["O", "8f", 0.148, 0.4688, 0.8581], ["O", "8f", 0.1847, 0.1581, 0.8645], ["O", "8f", 0.1995, 0.2189, 0.358]], "relaxed_in": "r²SCAN", "before_relaxation": {"source": "a calculated one from the Alexandria database", "space_group": "P-31c", "cell": {"a": 5.212, "c": 9.607}, "sites": [["Ag", "2b", 0, 0, 0], ["Ti", "2c", "1/3", "2/3", 0.25], ["W", "2d", "2/3", "1/3", 0.25], ["O", "12i", 0.0033, 0.3696, 0.6402]]}}, "values": {"formation_energy_eV_per_atom": -2.109, "energy_above_hull_meV_per_atom": 69, "cohesive_energy_eV_per_atom": 5.73, "band_gap_eV": 0.47, "gap_is_direct": false, "least_direct_gap_eV": 0.53, "density_g_per_cm3": 6.66, "volume_Å3_per_atom": 12.07, "magnetic_order": "antiferromagnetic", "kind_of_order_is_decided_in_this_method": false, "net_moment_μB_per_formula_unit": 0.0, "formation_energy_with_spin_orbit_eV_per_atom": -2.104, "band_gap_with_spin_orbit_eV": 0.47, "dimensions_of_bonding": 3, "is_polar": false, "nearest_neighbours_Å": {"W–O": 1.89, "Ti–O": 1.9, "Ag–O": 2.16}, "neighbours": {"Ag": "6 O (2 at 2.16, 2 at 2.21 and 2 at 2.62 Å) [AgO₆ octahedron, uneven bonds, angles 85 to 95°]", "Ti": "6 O (2 at 1.90, 2 at 1.98 and 2 at 1.99 Å) [TiO₆ octahedron, angles 78 to 96°]", "W": "6 O (2 at 1.89, 2 at 1.91 and 2 at 1.95 Å) [WO₆ octahedron, angles 80 to 96°]", "O1": "1 W at 1.91 Å, 1 Ti at 1.99 Å and 1 Ag at 2.21 Å", "O2": "1 W at 1.95 Å, 1 Ti at 1.98 Å and 1 Ag at 2.16 Å", "O3": "1 W at 1.89 Å, 1 Ti at 1.90 Å (W–O–Ti 102°) and 1 Ag at 2.62 Å"}, "shortest_distances_of_other_pairs_Å": {"Ti–W": 2.95, "Ag–Ti": 3.63, "Ag–W": 3.66}, "lowest_mixture_of_other_formulas": [{"formula": "Ag2W2O7", "space_group": "P-1", "share_of_atoms": 0.611, "formation_energy_eV_per_atom": -1.746, "structure_is_from": "the Materials Project"}, {"formula": "TiO2", "space_group": "I4_1/amd", "share_of_atoms": 0.333, "formation_energy_eV_per_atom": -3.326, "structure_is_from": "the Materials Project"}, {"formula": "O2", "space_group": "C2/m", "share_of_atoms": 0.056, "formation_energy_eV_per_atom": -0.028, "structure_is_from": "the Materials Project"}], "energy_above_that_mixture_meV_per_atom": 69}, "notes_on_the_results": {"notes": ["The crystal's relaxation began in space group P-31c with 18 atoms in the primitive cell, and didn't keep that symmetry.", "Through its 6 O, Ag shares corners with 6 Ti and 6 W. Through its 6 O, Ti shares edges with 3 W, and corners with 6 Ag. Through its 6 O, W shares edges with 3 Ti, and corners with 6 Ag.", "The TiO₂ in the mixture lies 14 meV per atom below its usual form, which is in space group P4_2/mnm (COD 9001681).", "The magnetic order is undecided, since the states that were compared may fill their orbitals differently.", "Against the structure on which the magnetic orders were first compared, the lowest one's relaxation strains the crystal by up to 2.4% and shifts atoms by up to 0.33 Å.", "Without a U, the gap in r²SCAN of a compound with moments on an open d shell can be several times too narrow."]}, "run_times": {"relaxation_and_ground_state": ["The learned potential PET-MAD, first guess at the structure, which DFT may not use (18 atoms): 17 s on 4 vCPUs (AMD EPYC).", "r²SCAN single point, 3 runs (18 atoms): from 10 s (48 k-points, spin-polarised) to 12 s (108 k-points, spin-polarised, light settings) on 4 vCPUs (AMD EPYC), summing to 32 s.", "r²SCAN single point, 24 runs (spin-polarised): from 6 s (18 atoms, 196 k-points, light settings) to 4.4 min (72 atoms, 192 k-points) on 16 vCPUs (AMD EPYC), summing to 15 min.", "r²SCAN relaxation, 4 runs (spin-polarised): from 14 s (18 atoms, 256 k-points, 6 steps) to 9.2 min (72 atoms, 192 k-points, 12 steps) on 16 vCPUs (AMD EPYC), summing to 14 min.", "r²SCAN single point with band energies, 4 runs (36 atoms, spin-polarised): from 28 s (45 k-points, bands at 16 k-points) to 2.5 min (384 k-points, bands at 121 k-points) on 16 vCPUs (AMD EPYC), summing to 6.7 min.", "r²SCAN+SOC single point with band energies (36 atoms, 45 k-points, bands at 16 k-points): 84 s on 16 vCPUs (AMD EPYC).", "Together these used 10 vCPU-hours."]}}